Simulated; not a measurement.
{"material": "amorphous Ge₃₆Se₄₅Te₁₉", "family": "infrared chalcogenide glasses", "design": {"base": "Se", "second": "Ge", "second_percent": 36, "third": "Te", "third_percent": 19, "fourth": null, "fourth_percent": 0}, "nominal_atomic_percent": {"Ge": 36.0, "Se": 45.0, "Te": 19.0}, "method": "One cell of this glass, which learned potentials quenched from the melt and DFT then relaxed. One cell's values scatter about the glass's. The melts were cooled under a load, which was chosen to bring six trial glasses near their measured densities. So fast a quench leaves more disorder than a real glass has, and the composition may really crystallise or unmix. VASP then calculated the cells in r²SCAN+rVV10 at one k-point, without spin. A cell counts as relaxed if no force is over 0.15 eV/Å. A learned potential proposes how the ions follow a strain or a field, and directions in which it slides are pinned. That can leave one cell's modulus a fifth too high. The moduli are Voigt's averages, an upper bound. Neighbours are counted within 0.4 Å of the sum of their covalent radii but not across four-membered rings, and their means are over the atoms. The mean bond length averages each kind of bond's median. The formation energy is from the elements' crystals and molecules, whose runs had their own cutoff and k-meshes, with no correction. The electrons' responses are plain r²SCAN's. The spectrum is of independent electrons on a finer mesh, with the empty bands raised by HSE06's shift. Tauc's line is fitted where α is 100,000 to 400,000 per cm. The index is at 1550 nm, from that spectrum alone. The index leaves out the defects' absorption, below the Tauc gap or under 0.25 eV in r²SCAN. A nearly gapless cell's index can be a fifth from the others'.", "check_against_measurements": {"summary": "Against measurements on chalcogenide films and glasses, this method's mean error, and its root-mean-square error in a change, were: density 3% low and 4% (32 cases, and 1 with no value); Young's modulus 14% low and 20% (32 cases); index 7% high and 11% (18 cases); dielectric constant κ 4% high and 24% (8 cases, and 2 with no value); Tauc gap 22% low and 29% (27 cases). Over amorphous materials of all sorts, they were 1% high and 2% for 50 bond lengths, and 1% high and 13% for 53 coordination numbers. Between like materials the Tauc gap did no better than predicting no change. There were too few cases to judge dielectric constant κ. No formation energy or thermal conductivity was compared.", "properties": {"density": {"bar": "met", "least_change_taken_as_resolved": "10%"}, "Young's modulus": {"bar": "missed, with an error in a change of 20%, against a bar of 13% and 44% for predicting no change", "least_change_taken_as_resolved": "22%"}, "refractive index": {"bar": "missed, with an error in a change of 11%, against a bar of 3.5% and 22% for predicting no change", "least_change_taken_as_resolved": "13%"}, "mean bond length": {"bar": "missed, with an error in a change of 2.7% among films, against a bar of 2% and 22% for predicting no change", "least_change_taken_as_resolved": "4%"}, "mean coordination number": {"bar": "missed, with an error in a change of 13% (15% among films), against a bar of 10% and 69% for predicting no change", "least_change_taken_as_resolved": "17%"}}, "failed": {"Tauc gap, between like materials": "an error in a change of 29%, against a bar of 9% and 24% for predicting no change"}}, "atoms_in_the_cell": {"Ge": 36, "Se": 45, "Te": 19}, "density_g_per_cm3": 4.731, "youngs_modulus_gpa": 21.642, "mean_coordination": 2.7, "mean_bond_length_angstrom": 2.474, "formation_energy_ev_per_atom": -0.121, "bulk_modulus_gpa": 16.584, "shear_modulus_gpa": 8.437, "failures": [], "structure_from_the_learned_potential": {"cubic_cell_side_angstrom": 14.386, "positions_angstrom": {"Ge": [[1.102, 4.489, 9.441], [4.812, 11.54, 7.237], [1.225, 2.166, 2.767], [13.25, 6.392, 10.456], [7.348, 2.638, 10.642], [3.686, 8.446, 12.869], [10.885, 4.221, 11.648], [6.641, 8.439, 7.537], [4.495, 3.331, 8.45], [1.873, 0.062, 13.668], [8.63, 11.833, 2.609], [8.301, 2.981, 6.921], [11.299, 13.638, 2.8], [11.849, 12.513, 8.314], [6.9, 10.792, 10.103], [4.064, 5.598, 13.978], [3.334, 8.58, 5.778], [9.44, 0.378, 11.96], [11.318, 5.455, 5.497], [0.35, 14.194, 2.963], [8.223, 5.873, 1.105], [14.296, 12.32, 10.415], [1.798, 10.471, 3.086], [11.74, 7.435, 13.557], [11.292, 9.171, 10.643], [1.905, 1.058, 9.899], [2.789, 11.411, 12.524], [12.92, 4.499, 3.894], [5.682, 0.763, 5.888], [10.078, 9.884, 14.229], [9.875, 8.655, 5.495], [8.553, 2.738, 13.86], [3.033, 2.178, 0.044], [7.329, 5.756, 5.012], [0.427, 7.854, 3.659], [9.36, 12.302, 11.524]], "Se": [[0.41, 11.722, 12.679], [10.959, 6.487, 10.016], [1.675, 13.208, 9.087], [14.374, 10.008, 4.616], [6.767, 10.486, 6.34], [6.26, 8.521, 9.875], [11.918, 8.94, 0.994], [3.379, 5.138, 9.522], [5.679, 7.148, 13.117], [4.964, 7.044, 6.587], [7.281, 11.424, 12.361], [8.766, 7.465, 7.38], [13.185, 13.374, 1.384], [13.41, 6.335, 2.502], [11.165, 11.527, 12.873], [3.804, 13.515, 12.463], [3.227, 9.725, 10.92], [14.168, 4.444, 11.459], [4.299, 1.372, 9.809], [7.981, 3.314, 4.625], [5.329, 12.406, 9.368], [8.143, 10.008, 1.161], [9.433, 13.673, 1.318], [4.031, 13.409, 6.01], [0.785, 2.447, 8.296], [0.762, 1.408, 11.902], [2.842, 10.192, 7.46], [1.827, 6.787, 5.287], [3.991, 9.768, 3.882], [11.643, 3.128, 2.431], [3.683, 10.256, 0.021], [12.02, 7.598, 6.25], [13.439, 8.271, 12.0], [0.129, 6.445, 8.467], [12.444, 13.777, 10.383], [7.323, 0.864, 13.043], [8.354, 4.489, 12.218], [9.604, 8.148, 12.661], [4.505, 3.485, 13.053], [12.726, 14.185, 6.617], [7.589, 3.534, 1.439], [2.129, 6.68, 13.056], [9.617, 1.698, 9.995], [11.742, 5.153, 13.907], [1.375, 8.638, 1.638]], "Te": [[6.19, 6.877, 2.659], [4.134, 2.897, 5.9], [9.239, 11.383, 9.045], [13.531, 10.395, 8.819], [6.887, 4.559, 8.534], [0.496, 13.476, 5.484], [11.515, 1.34, 4.342], [7.499, 0.643, 7.753], [3.766, 1.673, 2.609], [3.81, 5.526, 2.169], [10.772, 3.714, 7.391], [0.601, 3.371, 4.962], [9.648, 6.475, 3.677], [0.962, 3.697, 0.692], [10.638, 11.558, 4.257], [6.242, 12.351, 3.382], [7.039, 0.609, 3.648], [2.55, 12.894, 2.372], [10.985, 1.7, 13.668]]}}, "structure_relaxed_by_dft": {"cubic_cell_side_angstrom": 14.448, "positions_angstrom": {"Ge": [[1.096, 4.412, 9.555], [4.826, 11.573, 7.26], [1.178, 2.191, 2.928], [13.242, 6.312, 10.459], [7.458, 2.614, 10.653], [3.724, 8.424, 12.931], [10.95, 4.108, 11.766], [6.647, 8.447, 7.559], [4.474, 3.319, 8.569], [1.938, 14.389, 13.809], [8.629, 11.938, 2.472], [8.201, 3.184, 6.925], [11.296, 13.771, 2.62], [12.017, 12.655, 8.579], [7.114, 10.898, 9.89], [4.08, 5.548, 14.03], [3.358, 8.6, 5.721], [9.585, 0.38, 11.945], [11.294, 5.636, 5.519], [0.233, 14.298, 3.051], [8.283, 5.891, 1.118], [0.042, 12.379, 10.623], [1.739, 10.507, 3.108], [11.718, 7.394, 13.591], [11.181, 8.991, 10.632], [2.041, 1.035, 10.087], [2.948, 11.428, 12.618], [12.906, 4.581, 3.995], [5.669, 0.775, 5.96], [10.087, 9.935, 14.191], [9.992, 8.805, 5.694], [8.559, 2.753, 13.899], [3.088, 2.068, 0.169], [7.407, 6.112, 4.896], [0.435, 7.864, 3.623], [9.591, 12.372, 11.372]], "Se": [[0.55, 11.708, 12.854], [10.932, 6.391, 10.049], [1.781, 13.255, 9.266], [14.396, 9.979, 4.643], [6.808, 10.506, 6.375], [6.421, 8.58, 9.897], [11.869, 8.915, 0.957], [3.355, 5.101, 9.704], [5.688, 7.055, 13.085], [4.977, 7.045, 6.569], [7.523, 11.507, 12.177], [8.749, 7.375, 7.292], [13.239, 13.539, 1.296], [13.519, 6.3, 2.485], [11.29, 11.516, 12.854], [3.929, 13.556, 12.583], [3.302, 9.725, 10.994], [14.18, 4.431, 11.558], [4.422, 1.353, 9.955], [7.707, 3.583, 4.673], [5.32, 12.401, 9.398], [8.125, 10.09, 1.043], [9.409, 13.771, 1.15], [4.053, 13.455, 6.04], [0.854, 2.335, 8.459], [0.924, 1.449, 12.084], [2.866, 10.201, 7.426], [1.858, 6.796, 5.249], [4.003, 9.809, 3.825], [11.517, 3.245, 2.585], [3.835, 10.246, 0.027], [12.106, 7.699, 6.39], [13.353, 8.279, 11.936], [0.051, 6.277, 8.456], [12.664, 13.889, 10.617], [7.406, 0.858, 12.999], [8.416, 4.499, 12.265], [9.587, 8.127, 12.675], [4.511, 3.393, 13.187], [12.633, 14.216, 6.787], [7.569, 3.561, 1.403], [2.141, 6.663, 13.132], [9.786, 1.767, 10.0], [11.808, 5.135, 14.025], [1.302, 8.717, 1.59]], "Te": [[6.213, 7.016, 2.492], [4.044, 2.865, 6.017], [9.444, 11.709, 8.718], [13.635, 10.542, 8.951], [6.822, 4.647, 8.672], [0.304, 13.439, 5.538], [11.344, 1.309, 4.31], [7.576, 0.761, 7.739], [3.736, 1.666, 2.832], [3.89, 5.54, 2.176], [10.732, 3.718, 7.278], [0.425, 3.378, 5.121], [9.808, 6.764, 3.61], [1.025, 3.637, 0.768], [10.716, 11.639, 4.015], [6.274, 12.456, 3.369], [7.014, 0.671, 3.682], [2.483, 12.968, 2.63], [11.015, 1.759, 13.744]]}}, "run_times": ["melt and quench on a learned NEP in LAMMPS, and an anneal on PET-MAD-S 1.6, 6 runs (100 atoms): 808 to 845 s each on 4 vCPUs (AMD EPYC).", "r²SCAN+rVV10 relaxation in VASP, 6 runs (100 atoms): 545 to 1,791 s each on 16 vCPUs (AMD EPYC, Intel Xeon).", "r²SCAN response to a field in VASP, 4 runs (100 atoms): 1,660 to 3,151 s each on 16 vCPUs (AMD EPYC).", "r²SCAN+rVV10 force constants in VASP, 4 runs (100 atoms): 403 to 1,086 s each on 16 vCPUs (AMD EPYC, Intel Xeon).", "r²SCAN+rVV10 elastic constants in VASP, 6 runs (100 atoms): 953 to 1,818 s each on 16 vCPUs (AMD EPYC, Intel Xeon).", "HSE06 levels in VASP, 4 runs (100 atoms): 181 to 243 s each on 16 vCPUs (AMD EPYC, Intel Xeon).", "r²SCAN optical spectrum in VASP, 4 runs (100 atoms): 571 to 689 s each on 16 vCPUs (AMD EPYC)."]}